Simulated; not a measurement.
{"formula": "C5H4MnN2O5", "space_group": "P2_1", "property": "infrared spectrum", "method": {"name": "r²SCAN+rVV10, from the harmonic vibrations at Γ and the Born charges, with those charges from Berry phases, and with the electronic permittivity in HSE06", "program": "dft", "known_error": "In our tests of r²SCAN on 200 measured infrared and Raman lines of 41 crystals, half of the frequencies were within 1.6% and nine in ten within 7%, soft ones worst, but no intensity was compared with a measurement; none of those tests was on a magnet."}, "notes": ["In our tests HSE06's electronic permittivity was 5% below the measured one in MnO, and 7 to 25% below PBEsol+U's in four oxides.", "By symmetry, the optical modes are 50A + 49B, seen in both Raman and infrared spectra.", "Only a few kinds of bond are examined in naming a mode's motion, so it may also stretch others.", "The lines are at their harmonic, transverse frequencies. Stability away from Γ wasn't calculated. Intensities are areas, averaged over directions and for a mole of the formula as it's written. A relative one has the largest as 100. Brackets give the direction of the field that is absorbed. Only the main shares of the kinetic energy are given.", "Harmonic stretches of bonds to H lie several per cent above the real ones.", "The remaining notes are on the crystal's structure and ground state.", "Without a U, the gap in r²SCAN+rVV10 of a compound with moments on an open d shell can be several times too narrow.", "r²SCAN+rVV10 can choose the wrong magnetic order, or give one to a crystal that really has none."], "structure": {"cell": {"a": 7.035, "b": 7.152, "c": 7.728, "beta": 117.66}, "sites": [["Mn", "2a", 0.2183, -0.002, 0.3438], ["C", "2a", 0.0667, 0.3241, 0.044], ["C", "2a", 0.1184, 0.7422, 0.6193], ["C", "2a", 0.147, 0.8213, 0.9644], ["C", "2a", 0.2211, 0.7885, 0.8292], ["C", "2a", 0.4916, 0.8503, 0.1183], ["O", "2a", 0.0657, 0.1718, 0.4623], ["O", "2a", 0.0778, 0.3928, 0.8994], ["O", "2a", 0.2295, 0.2571, 0.1918], ["O", "2a", 0.231, 0.7757, 0.5328], ["O", "2a", 0.4559, 0.5325, 0.4479], ["N", "2a", 0.3177, 0.8616, 0.1418], ["N", "2a", 0.4394, 0.8099, 0.9316], ["H", "2a", 0.3552, 0.6127, 0.4688], ["H", "2a", 0.3447, 0.3654, 0.7693], ["H", "2a", 0.3747, 0.4299, 0.3621], ["H", "2a", 0.4531, 0.2929, 0.1228]], "relaxed_in": "r²SCAN+rVV10", "starting_structure": "a measured one from the Crystallography Open Database"}, "values": {"infrared_active_lines": 99, "strongest_line_cm-1": 3245, "its_intensity_km_per_mol": 1801, "total_intensity_km_per_mol": 12178, "highest_polar_longitudinal_frequency_cm-1": 3509, "lines": [{"frequency_cm-1": 61, "symmetry": "A (∥ b)", "relative_intensity": 0, "raman_active": true, "kinetic_energy": "O 60%, C 26%", "motion": "shifts C₅H₂O₄N₂ groups"}, {"frequency_cm-1": 66, "symmetry": "A (∥ b)", "relative_intensity": 0, "raman_active": true, "kinetic_energy": "O 36%, C 32%, N 19%", "motion": "shifts C₅H₂O₄N₂ groups"}, {"frequency_cm-1": 93, "symmetry": "B (⊥ b)", "relative_intensity": 0, "raman_active": true, "kinetic_energy": "O 43%, N 22%, C 19%"}, {"frequency_cm-1": 97, "symmetry": "A (∥ b)", "relative_intensity": 0, "raman_active": true, "kinetic_energy": "O 35%, Mn 34%, C 16%"}, {"frequency_cm-1": 104, "symmetry": "B (⊥ b)", "relative_intensity": 0, "raman_active": true, "kinetic_energy": "O 60%, Mn 24%"}, {"frequency_cm-1": 104, "symmetry": "A (∥ b)", "relative_intensity": 0, "raman_active": true, "kinetic_energy": "C 32%, N 30%, O 23%"}, {"frequency_cm-1": 113, "symmetry": "B (⊥ b)", "relative_intensity": 0, "raman_active": true, "kinetic_energy": "O 72%"}, {"frequency_cm-1": 120, "symmetry": "A (∥ b)", "relative_intensity": 0, "raman_active": true, "kinetic_energy": "O 85%", "motion": "shifts H₂O groups"}, {"frequency_cm-1": 122, "symmetry": "B (⊥ b)", "relative_intensity": 0, "raman_active": true, "kinetic_energy": "O 63%, N 16%, C 16%"}, {"frequency_cm-1": 146, "symmetry": "B (⊥ b)", "relative_intensity": 0, "raman_active": true, "kinetic_energy": "O 55%, C 18%"}, {"frequency_cm-1": 146, "symmetry": "A (∥ b)", "relative_intensity": 0, "raman_active": true, "kinetic_energy": "O 50%, Mn 26%, C 16%"}, {"frequency_cm-1": 151, "symmetry": "A (∥ b)", "relative_intensity": 1, "raman_active": true, "kinetic_energy": "O 64%, Mn 20%"}, {"frequency_cm-1": 159, "symmetry": "B (⊥ b)", "relative_intensity": 0, "raman_active": true, "kinetic_energy": "O 39%, C 22%, Mn 21%"}, {"frequency_cm-1": 168, "symmetry": "B (⊥ b)", "relative_intensity": 2, "raman_active": true, "kinetic_energy": "O 39%, Mn 31%, C 19%"}, {"frequency_cm-1": 187, "symmetry": "A (∥ b)", "relative_intensity": 1, "raman_active": true, "kinetic_energy": "Mn 40%, O 37%"}, {"frequency_cm-1": 190, "symmetry": "A (∥ b)", "relative_intensity": 2, "raman_active": true, "kinetic_energy": "O 49%, N 24%", "motion": "bends C₅H₂O₄N₂ groups"}, {"frequency_cm-1": 197, "symmetry": "B (⊥ b)", "relative_intensity": 0, "raman_active": true, "kinetic_energy": "O 37%, N 27%, C 25%", "motion": "bends C₅H₂O₄N₂ groups"}, {"frequency_cm-1": 210, "symmetry": "A (∥ b)", "relative_intensity": 0, "raman_active": true, "kinetic_energy": "O 50%, Mn 36%"}, {"frequency_cm-1": 223, "symmetry": "B (⊥ b)", "relative_intensity": 0, "raman_active": true, "kinetic_energy": "C 33%, N 29%, O 18%", "motion": "bends C₅H₂O₄N₂ groups"}, {"frequency_cm-1": 233, "symmetry": "A (∥ b)", "relative_intensity": 0, "raman_active": true, "kinetic_energy": "O 51%, C 17%"}, {"frequency_cm-1": 236, "symmetry": "A (∥ b)", "relative_intensity": 0, "raman_active": true, "kinetic_energy": "C 66%, O 18%", "motion": "bends C₅H₂O₄N₂ groups"}, {"frequency_cm-1": 237, "symmetry": "B (⊥ b)", "relative_intensity": 0, "raman_active": true, "kinetic_energy": "O 55%, C 18%, Mn 16%"}, {"frequency_cm-1": 249, "symmetry": "B (⊥ b)", "relative_intensity": 7, "raman_active": true, "kinetic_energy": "O 60%, C 19%, Mn 17%"}, {"frequency_cm-1": 253, "symmetry": "A (∥ b)", "relative_intensity": 2, "raman_active": true, "kinetic_energy": "O 54%, N 18%, Mn 16%", "motion": "bends C₅H₂O₄N₂ groups"}, {"frequency_cm-1": 263, "symmetry": "B (⊥ b)", "relative_intensity": 4, "raman_active": true, "kinetic_energy": "O 43%, C 24%, Mn 23%"}, {"frequency_cm-1": 272, "symmetry": "A (∥ b)", "relative_intensity": 0, "raman_active": true, "kinetic_energy": "O 72%, Mn 19%", "motion": "bends C₅H₂O₄N₂ groups"}, {"frequency_cm-1": 275, "symmetry": "B (⊥ b)", "relative_intensity": 2, "raman_active": true, "kinetic_energy": "O 60%, Mn 19%"}, {"frequency_cm-1": 291, "symmetry": "A (∥ b)", "relative_intensity": 0, "raman_active": true, "kinetic_energy": "O 64%, C 17%", "motion": "bends C₅H₂O₄N₂ groups"}, {"frequency_cm-1": 296, "symmetry": "B (⊥ b)", "relative_intensity": 2, "raman_active": true, "kinetic_energy": "O 75%"}, {"frequency_cm-1": 320, "symmetry": "A (∥ b)", "relative_intensity": 5, "raman_active": true, "kinetic_energy": "O 77%", "motion": "bends C₅H₂O₄N₂ groups"}, {"frequency_cm-1": 327, "symmetry": "B (⊥ b)", "relative_intensity": 0, "raman_active": true, "kinetic_energy": "O 68%, C 19%", "motion": "bends C₅H₂O₄N₂ groups"}, {"frequency_cm-1": 382, "symmetry": "B (⊥ b)", "relative_intensity": 2, "raman_active": true, "kinetic_energy": "O 73%, Mn 16%", "motion": "shifts H₂O groups"}, {"frequency_cm-1": 406, "symmetry": "A (∥ b)", "relative_intensity": 0, "raman_active": true, "kinetic_energy": "O 74%", "motion": "shifts H₂O groups"}, {"frequency_cm-1": 418, "symmetry": "A (∥ b)", "relative_intensity": 0, "raman_active": true, "kinetic_energy": "O 58%, C 21%", "motion": "bends C₅H₂O₄N₂ groups"}, {"frequency_cm-1": 420, "symmetry": "B (⊥ b)", "relative_intensity": 1, "raman_active": true, "kinetic_energy": "O 60%, C 21%", "motion": "bends C₅H₂O₄N₂ groups"}, {"frequency_cm-1": 451, "symmetry": "B (⊥ b)", "relative_intensity": 2, "raman_active": true, "kinetic_energy": "O 70%, C 21%", "motion": "bends C₅H₂O₄N₂ groups"}, {"frequency_cm-1": 453, "symmetry": "A (∥ b)", "relative_intensity": 0, "raman_active": true, "kinetic_energy": "O 69%, C 22%", "motion": "bends C₅H₂O₄N₂ groups"}, {"frequency_cm-1": 534, "symmetry": "B (⊥ b)", "relative_intensity": 3, "raman_active": true, "kinetic_energy": "O 55%, C 24%, N 19%", "motion": "bends C₅H₂O₄N₂ groups"}, {"frequency_cm-1": 537, "symmetry": "A (∥ b)", "relative_intensity": 0, "raman_active": true, "kinetic_energy": "O 55%, C 24%, N 19%", "motion": "bends C₅H₂O₄N₂ groups"}, {"frequency_cm-1": 558, "symmetry": "B (⊥ b)", "relative_intensity": 14, "raman_active": true, "kinetic_energy": "H 94%", "motion": "turns H₂O groups"}, {"frequency_cm-1": 588, "symmetry": "A (∥ b)", "relative_intensity": 0, "raman_active": true, "kinetic_energy": "H 90%", "motion": "turns H₂O groups"}, {"frequency_cm-1": 599, "symmetry": "A (∥ b)", "relative_intensity": 0, "raman_active": true, "kinetic_energy": "C 40%, N 28%, O 24%", "motion": "bends C₅H₂O₄N₂ groups"}, {"frequency_cm-1": 600, "symmetry": "B (⊥ b)", "relative_intensity": 0, "raman_active": true, "kinetic_energy": "C 41%, N 29%, O 26%", "motion": "bends C₅H₂O₄N₂ groups"}, {"frequency_cm-1": 655, "symmetry": "A (∥ b)", "relative_intensity": 0, "raman_active": true, "kinetic_energy": "H 47%, N 25%, C 22%", "motion": "bends C₅H₂O₄N₂ groups"}, {"frequency_cm-1": 663, "symmetry": "A (∥ b)", "relative_intensity": 10, "raman_active": true, "kinetic_energy": "H 58%, N 18%, C 17%"}, {"frequency_cm-1": 664, "symmetry": "B (⊥ b)", "relative_intensity": 0, "raman_active": true, "kinetic_energy": "N 42%, C 35%, H 16%", "motion": "bends C₅H₂O₄N₂ groups"}, {"frequency_cm-1": 672, "symmetry": "B (⊥ b)", "relative_intensity": 2, "raman_active": true, "kinetic_energy": "C 43%, H 24%, N 22%", "motion": "bends C₅H₂O₄N₂ groups"}, {"frequency_cm-1": 678, "symmetry": "A (∥ b)", "relative_intensity": 0, "raman_active": true, "kinetic_energy": "C 52%, N 24%", "motion": "bends C₅H₂O₄N₂ groups"}, {"frequency_cm-1": 715, "symmetry": "B (⊥ b)", "relative_intensity": 10, "raman_active": true, "kinetic_energy": "H 74%, C 16%", "motion": "turns H₂O groups"}, {"frequency_cm-1": 740, "symmetry": "A (∥ b)", "relative_intensity": 0, "raman_active": true, "kinetic_energy": "H 87%", "motion": "turns H₂O groups"}, {"frequency_cm-1": 740, "symmetry": "B (⊥ b)", "relative_intensity": 4, "raman_active": true, "kinetic_energy": "H 85%", "motion": "turns H₂O groups"}, {"frequency_cm-1": 791, "symmetry": "A (∥ b)", "relative_intensity": 3, "raman_active": true, "kinetic_energy": "C 78%", "motion": "bends C₅H₂O₄N₂ groups"}, {"frequency_cm-1": 793, "symmetry": "B (⊥ b)", "relative_intensity": 0, "raman_active": true, "kinetic_energy": "C 76%", "motion": "bends C₅H₂O₄N₂ groups"}, {"frequency_cm-1": 801, "symmetry": "B (⊥ b)", "relative_intensity": 7, "raman_active": true, "kinetic_energy": "O 54%, C 33%", "motion": "bends C₅H₂O₄N₂ groups"}, {"frequency_cm-1": 803, "symmetry": "A (∥ b)", "relative_intensity": 0, "raman_active": true, "kinetic_energy": "O 55%, C 33%", "motion": "bends C₅H₂O₄N₂ groups"}, {"frequency_cm-1": 824, "symmetry": "A (∥ b)", "relative_intensity": 0, "raman_active": true, "kinetic_energy": "C 85%", "motion": "bends C₅H₂O₄N₂ groups"}, {"frequency_cm-1": 828, "symmetry": "B (⊥ b)", "relative_intensity": 0, "raman_active": true, "kinetic_energy": "C 83%", "motion": "bends C₅H₂O₄N₂ groups"}, {"frequency_cm-1": 845, "symmetry": "A (∥ b)", "relative_intensity": 0, "raman_active": true, "kinetic_energy": "O 61%, C 30%"}, {"frequency_cm-1": 847, "symmetry": "B (⊥ b)", "relative_intensity": 3, "raman_active": true, "kinetic_energy": "O 62%, C 30%"}, {"frequency_cm-1": 869, "symmetry": "A (∥ b)", "relative_intensity": 4, "raman_active": true, "kinetic_energy": "H 67%, C 27%", "motion": "bends C₅H₂O₄N₂ groups"}, {"frequency_cm-1": 876, "symmetry": "B (⊥ b)", "relative_intensity": 1, "raman_active": true, "kinetic_energy": "H 68%, C 28%", "motion": "bends C₅H₂O₄N₂ groups"}, {"frequency_cm-1": 914, "symmetry": "B (⊥ b)", "relative_intensity": 0, "raman_active": true, "kinetic_energy": "H 86%", "motion": "bends C₅H₂O₄N₂ groups"}, {"frequency_cm-1": 916, "symmetry": "A (∥ b)", "relative_intensity": 3, "raman_active": true, "kinetic_energy": "H 86%", "motion": "bends C₅H₂O₄N₂ groups"}, {"frequency_cm-1": 978, "symmetry": "B (⊥ b)", "relative_intensity": 1, "raman_active": true, "kinetic_energy": "N 56%, C 34%", "motion": "bends C₅H₂O₄N₂ groups"}, {"frequency_cm-1": 979, "symmetry": "A (∥ b)", "relative_intensity": 0, "raman_active": true, "kinetic_energy": "N 56%, C 33%", "motion": "bends C₅H₂O₄N₂ groups"}, {"frequency_cm-1": 1098, "symmetry": "B (⊥ b)", "relative_intensity": 6, "raman_active": true, "kinetic_energy": "C 35%, H 29%, N 19%"}, {"frequency_cm-1": 1099, "symmetry": "A (∥ b)", "relative_intensity": 0, "raman_active": true, "kinetic_energy": "C 35%, H 28%, N 19%"}, {"frequency_cm-1": 1176, "symmetry": "B (⊥ b)", "relative_intensity": 2, "raman_active": true, "kinetic_energy": "H 46%, C 25%, N 20%"}, {"frequency_cm-1": 1179, "symmetry": "A (∥ b)", "relative_intensity": 0, "raman_active": true, "kinetic_energy": "H 48%, C 26%, N 19%"}, {"frequency_cm-1": 1230, "symmetry": "A (∥ b)", "relative_intensity": 0, "raman_active": true, "kinetic_energy": "H 43%, C 34%"}, {"frequency_cm-1": 1232, "symmetry": "B (⊥ b)", "relative_intensity": 0, "raman_active": true, "kinetic_energy": "H 43%, C 34%"}, {"frequency_cm-1": 1259, "symmetry": "A (∥ b)", "relative_intensity": 0, "raman_active": true, "kinetic_energy": "C 57%, N 26%, O 16%", "motion": "stretches C–N"}, {"frequency_cm-1": 1260, "symmetry": "B (⊥ b)", "relative_intensity": 8, "raman_active": true, "kinetic_energy": "C 57%, N 25%, O 15%", "motion": "stretches C–N"}, {"frequency_cm-1": 1348, "symmetry": "B (⊥ b)", "relative_intensity": 1, "raman_active": true, "kinetic_energy": "C 47%, N 40%", "motion": "stretches C–N"}, {"frequency_cm-1": 1349, "symmetry": "A (∥ b)", "relative_intensity": 0, "raman_active": true, "kinetic_energy": "C 47%, N 39%", "motion": "stretches C–N"}, {"frequency_cm-1": 1384, "symmetry": "A (∥ b)", "relative_intensity": 0, "raman_active": true, "kinetic_energy": "C 74%, O 21%", "motion": "stretches C–O"}, {"frequency_cm-1": 1384, "symmetry": "B (⊥ b)", "relative_intensity": 56, "raman_active": true, "kinetic_energy": "C 75%, O 19%", "motion": "stretches C–O symmetrically"}, {"frequency_cm-1": 1390, "symmetry": "A (∥ b)", "relative_intensity": 0, "raman_active": true, "kinetic_energy": "C 68%, O 25%", "motion": "stretches C–O symmetrically"}, {"frequency_cm-1": 1393, "symmetry": "B (⊥ b)", "relative_intensity": 26, "raman_active": true, "kinetic_energy": "C 68%, O 26%", "motion": "stretches C–O symmetrically"}, {"frequency_cm-1": 1459, "symmetry": "B (⊥ b)", "relative_intensity": 8, "raman_active": true, "kinetic_energy": "C 38%, N 31%, H 30%"}, {"frequency_cm-1": 1460, "symmetry": "A (∥ b)", "relative_intensity": 0, "raman_active": true, "kinetic_energy": "C 39%, N 31%, H 30%"}, {"frequency_cm-1": 1509, "symmetry": "A (∥ b)", "relative_intensity": 0, "raman_active": true, "kinetic_energy": "C 63%, N 17%, H 15%", "motion": "stretches C–N"}, {"frequency_cm-1": 1509, "symmetry": "B (⊥ b)", "relative_intensity": 30, "raman_active": true, "kinetic_energy": "C 64%, N 17%, H 15%", "motion": "stretches C–N"}, {"frequency_cm-1": 1544, "symmetry": "A (∥ b)", "relative_intensity": 15, "raman_active": true, "kinetic_energy": "C 74%, O 23%", "motion": "stretches C–O antisymmetrically"}, {"frequency_cm-1": 1553, "symmetry": "B (⊥ b)", "relative_intensity": 47, "raman_active": true, "kinetic_energy": "C 74%, O 23%", "motion": "stretches C–O antisymmetrically"}, {"frequency_cm-1": 1563, "symmetry": "A (∥ b)", "relative_intensity": 10, "raman_active": true, "kinetic_energy": "C 68%, O 23%", "motion": "stretches C–O antisymmetrically"}, {"frequency_cm-1": 1584, "symmetry": "B (⊥ b)", "relative_intensity": 12, "raman_active": true, "kinetic_energy": "C 71%"}, {"frequency_cm-1": 1591, "symmetry": "A (∥ b)", "relative_intensity": 2, "raman_active": true, "kinetic_energy": "C 74%"}, {"frequency_cm-1": 1609, "symmetry": "B (⊥ b)", "relative_intensity": 40, "raman_active": true, "kinetic_energy": "C 71%, O 25%", "motion": "stretches C–O antisymmetrically"}, {"frequency_cm-1": 1621, "symmetry": "B (⊥ b)", "relative_intensity": 0, "raman_active": true, "kinetic_energy": "H 89%", "motion": "bends H₂O groups"}, {"frequency_cm-1": 1647, "symmetry": "A (∥ b)", "relative_intensity": 2, "raman_active": true, "kinetic_energy": "H 86%", "motion": "bends H₂O groups"}, {"frequency_cm-1": 3245, "symmetry": "B (⊥ b)", "relative_intensity": 100, "raman_active": true, "kinetic_energy": "H 92%", "motion": "stretches N–H"}, {"frequency_cm-1": 3245, "symmetry": "A (∥ b)", "relative_intensity": 0, "raman_active": true, "kinetic_energy": "H 92%", "motion": "stretches N–H"}, {"frequency_cm-1": 3255, "symmetry": "B (⊥ b)", "relative_intensity": 6, "raman_active": true, "kinetic_energy": "H 91%", "motion": "stretches C–H"}, {"frequency_cm-1": 3255, "symmetry": "A (∥ b)", "relative_intensity": 0, "raman_active": true, "kinetic_energy": "H 91%", "motion": "stretches C–H"}, {"frequency_cm-1": 3378, "symmetry": "A (∥ b)", "relative_intensity": 25, "raman_active": true, "kinetic_energy": "H 95%", "motion": "stretches O–H"}, {"frequency_cm-1": 3385, "symmetry": "B (⊥ b)", "relative_intensity": 76, "raman_active": true, "kinetic_energy": "H 94%", "motion": "stretches O–H"}, {"frequency_cm-1": 3490, "symmetry": "A (∥ b)", "relative_intensity": 37, "raman_active": true, "kinetic_energy": "H 93%", "motion": "stretches O–H"}, {"frequency_cm-1": 3495, "symmetry": "B (⊥ b)", "relative_intensity": 53, "raman_active": true, "kinetic_energy": "H 93%", "motion": "stretches O–H"}]}, "ground_state": {"method": "r²SCAN+rVV10", "program": "dft", "energy_above_hull_meV_per_atom": 126, "magnetic_order": "antiferromagnetic"}, "notes_on_the_results": {"notes": ["The Born charges, as means over directions and each element's atoms, are 2.45 for Mn, 0.81 for C, −1.47 for O, −0.67 for N and 0.55 for H. A line's dipole needn't follow from the mean Born charges, since their principal values run from −0.90 to 3.40 for C, from −3.00 to −0.52 for O, from −1.50 to −0.10 for N and from 0.15 to 1.42 for H."]}, "run_times": {"this_property": ["r²SCAN+rVV10 finite-difference Γ-point phonons with their ground state (34 atoms, 48 k-points, spin-polarised): 73 min on 16 vCPUs (Intel Xeon).", "r²SCAN+rVV10 single point with Berry-phase polarisation, 103 runs (34 atoms, 4×4×4 k-mesh, spin-polarised): 11 to 68 s each on 16 vCPUs, summing to 52 min.", "HSE06 single point (34 atoms, 16 k-points, spin-polarised): 46 s on 16 vCPUs (AMD EPYC).", "HSE06 DFPT permittivity and Born charges with their ground state (34 atoms, 16 k-points, further k-points of its own for the field's response, spin-polarised): 9.6 min on 32 vCPUs (Intel Xeon).", "Together these used 38 vCPU-hours."]}}